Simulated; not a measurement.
{"formula": "CaIr3B2", "space_group": "P6/mmm", "property": "plasma frequency and Fermi velocity", "method": {"name": "r²SCAN", "program": "The DFT code and BoltzTraP2 26.3.1", "known_error": "In our tests on 28 metals, its plasma frequencies missed the measured ones by 13% in the median and were mostly too high, most of all in the magnets Fe and FeSn, at 1.7 and 2.6 times the measured."}, "notes": ["BoltzTraP2 interpolated the bands from 228 irreducible k-points. The sums over the Fermi surface are at 300 K, without spin–orbit coupling. The plasma frequency is Drude's, unscreened. All electrons are taken to have one mean free path λ, which isn't calculated. Correlations that make electrons heavier are left out."], "values": {"plasma_frequency_eV": 4.17, "rms_fermi_velocity_1e5_m_per_s": 7.3, "resistivity_times_mean_free_path_1e-16_ohm_m2": 21.3, "lowest_plasma_frequency_eV": 4.16, "highest_plasma_frequency_eV": 4.17, "resistivity_times_mean_free_path_along_best_axis_1e-16_ohm_m2": 20.2, "resistivity_times_mean_free_path_along_worst_axis_1e-16_ohm_m2": 21.9}, "structure": {"cell": {"a": 5.607, "c": 2.922}, "sites": [["Ca", "1a", 0, 0, 0], ["Ir", "3g", 0.5, 0, 0.5], ["B", "2c", "1/3", "2/3", 0]], "relaxed_in": "r²SCAN", "starting_structure": "a calculated one, made by putting other elements into a structure from the Materials Project or the Crystallography Open Database and relaxing it with the learned potential PET-OMat"}, "ground_state": {"method": "r²SCAN", "program": "dft", "energy_above_hull_meV_per_atom": 10, "magnetic_order": "none"}, "notes_on_the_results": {"notes": ["The plasma frequency is 4.16 eV in the ab plane and 4.17 along c, with a root mean square of 4.17. On their own k-mesh, these sums have 0.17 states per eV and atom at the Fermi level.", "The resistivity times λ is 21.9 × 10⁻¹⁶ Ω m² in the ab plane and 20.2 along c, with a harmonic mean of 21.3."]}, "run_times": {"this_property": ["r²SCAN single point with band energies, 3 runs (6 atoms, 686 k-points): from 8 s (bands at 108 k-points) to 13 s (bands at 228 k-points) on 4 vCPUs (AMD EPYC), summing to 32 s.", "BoltzTraP2, band interpolation and Boltzmann transport, 2 runs (6 atoms): 9 s (2 bands, 108 irreducible k-points) and 10 s (3 bands, 228 irreducible k-points) on 4 vCPUs (AMD EPYC).", "Together these used 3.4 vCPU-minutes."]}}